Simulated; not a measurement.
{"material": "amorphous HfAl₂O₅", "defect": "interstitial N", "method": "These results are calculated by density functional theory, in the hybrid HSE06 unless a key names another functional. The film is modelled by 6 periodic cells, with no surface, which were chosen from 8 for a low energy and a wide gap. First the learned potential PET-MAD-S 1.6 quenched them from the melt at about 70 K/ps, with springs to keep hot anions from pairing. r²SCAN then aged each by keeping whichever of over 100 local disturbances lowered it, and r²SCAN+rVV10 relaxed it to zero stress. Plain r²SCAN then relaxed its atoms once more. Each site is a random hollow of a cell. The film only relaxes about the defect, and isn't melted or annealed with it, so an impurity that was there during growth may be bonded otherwise. The search can move the defect by a bond or more, and to another place at each charge. Our plane-wave PAW DFT code relaxed each charge at fixed volume and spin, first in r²SCAN (500 eV) from distorted starts and from the neighbouring charges' structures, and then in HSE06 (450 eV) from the best of those, at the k-point (¼, ¼, ¼), with Γ too for the band edges. Spin–orbit coupling and zero-point motion are left out. Charged cells have Kumagai and Oba's correction, and vertical levels that of Gake et al., both in our own code, with the film's dielectric constants from perturbation theory in r²SCAN, at Γ in one to three of its cells.", "known_error": "In our tests, mostly on vacancies, H and main-group guests in oxides and nitrides, a site's thermodynamic level in HSE06 moved by 0.05 eV in VASP at the same structures (root mean square), by 0.2 in a cell four times as large, and by 0.2 with 60% more starts, which moved a mean of six sites by 0.1. Most hardly moved, and a few by 1 eV or more. Those starts moved HSE06's vertical levels by 0.4 eV, and formation energies in both HSE06 and r²SCAN by 0.2, apart from two sites in Si₃N₄. Where we compared them, HSE06's gaps of such cells lay from about 1.5 eV under measured ones (SiO₂ and AlN) to about 1 over (Nb₂O₅), so whether a level near an edge is in a real film's gap isn't settled.", "check_against_measurements": "In HSE06, eleven vertical levels in amorphous oxides were 0.9 eV from measured absorption, photoemission and detrapping energies (root mean square), which misses our bar of 0.6, though an absorption also has the attraction that these leave out. The error in a change was 1.2 eV, against 2.1 for predicting none. HSE06's thermodynamic levels in two silicate glasses failed against redox potentials in melts: under 80% of pairs were in order, and changes were worse than predicting none. A melt compensates each charge and these cells don't, and the errors follow the defect's charge, by about 1 eV for each unit.", "definitions": "A level is the Fermi level at which two relaxed charges are equal in energy, whatever barrier lies between them. A vertical level keeps the atoms of its first charge, and has no attraction between electron and hole. Each method's edges are its own highest filled and lowest empty levels of the same cell with nothing added. They can be tail states, and they and the film's own traps can lie on the miscoordinated atoms that a fast quench leaves. U is the level at which a charge gains an electron less that at which it loses one. It is given only at sites where every carrier is on or beside the defect, so its mean needn't be the difference of the mean levels. A carrier counts as spread if under about half of it lies in a sphere of 15 atoms' volume. So small a cell can't hold a shallow, hydrogen-like state. A state with no unpaired electron is spin-restricted. Each method has its own state of each charge, which is the lowest that it found, except that one with a spread carrier has to be 0.7 eV lower to count, and one with a carrier trapped elsewhere 0.5 eV. Charges that weren't tried can be lower, as the film itself can trap further carriers. A bond is any contact within 0.45 Å of the covalent radii's sum that no third atom bridges at over 80°. Formation energies have the Fermi level at the method's own valence edge, and exchange atoms with N₂ molecules. They leave out what the glass itself gained, where undoing the defect shows a gain. An atom's spin or share is that in its Voronoi cell.", "charges_tried": ["+1", "0", "−1", "−2", "−3"], "site": "3 of 6", "place_angstrom": [2.69, 4.71, 3.33], "the_host_cells_atoms_by_number_of_bonds_in_r2scan": {"Al": {"4": 9, "5": 15, "6": 4}, "Hf": {"6": 4, "7": 8, "8": 2}, "O": {"2": 1, "3": 47, "4": 22}}, "structure_before_relaxing_made_from_the_r2scan_host": {"lattice_angstrom": [[10.481, 0.263, -0.038], [0.264, 10.59, -0.136], [-0.039, -0.135, 10.837]], "positions_angstrom": {"Al1": [2.54, 3.18, 4.39], "Al2": [7.61, 3.88, 3.61], "Al3": [4.09, 4.8, 6.17], "Al4": [2.14, 8.14, 10.09], "Al5": [4.67, 5.15, 3.28], "Al6": [9.76, 1.92, 10.57], "Al7": [1.59, 0.49, 8.94], "Al8": [3.72, 10.26, 3.5], "Al9": [9.7, 6.68, 6.04], "Al10": [6.31, 9.16, 2.06], "Al11": [3.95, 3.42, 10.56], "Al12": [9.69, 4.06, 1.84], "Al13": [10.24, 7.91, 8.89], "Al14": [7.59, 6.3, 1.47], "Al15": [4.96, 1.39, 8.42], "Al16": [0.6, 8.87, 3.81], "Al17": [2.54, 2.82, 7.79], "Al18": [7.03, 5.8, 5.54], "Al19": [2.71, 5.88, 8.88], "Al20": [3.35, 7.82, 2.44], "Al21": [9.65, 8.5, 0.91], "Al22": [8.26, 8.24, 3.76], "Al23": [1.1, 8.61, 6.72], "Al24": [0.82, 0.79, 4.53], "Al25": [1.73, 5.48, 1.15], "Al26": [1.81, 6.0, 4.28], "Al27": [3.59, 10.35, 6.35], "Al28": [10.05, 3.88, 5.13], "Hf29": [7.59, 8.49, 7.12], "Hf30": [4.67, 6.72, 10.85], "Hf31": [1.92, 1.95, 1.38], "Hf32": [9.55, 1.03, 7.12], "Hf33": [7.17, 3.52, 10.49], "Hf34": [4.58, 7.74, 7.24], "Hf35": [7.5, 0.05, 9.79], "Hf36": [8.48, 0.85, 2.29], "Hf37": [7.74, 6.49, 9.3], "Hf38": [5.11, 1.92, 2.23], "Hf39": [4.42, 10.18, 0.06], "Hf40": [10.28, 4.29, 8.42], "Hf41": [7.05, 3.12, 7.06], "Hf42": [6.4, 0.3, 5.38], "O43": [5.92, 7.19, 5.9], "O44": [7.96, 4.56, 1.71], "O45": [9.86, 8.2, 7.03], "O46": [2.31, 8.97, 3.36], "O47": [3.54, 5.99, 7.27], "O48": [9.78, 6.16, 9.02], "O49": [5.51, 3.45, 0.78], "O50": [1.46, 7.47, 8.39], "O51": [1.8, 4.37, 8.51], "O52": [10.19, 2.38, 1.48], "O53": [0.83, 7.2, 5.14], "O54": [5.82, 8.59, 0.39], "O55": [3.98, 3.45, 3.28], "O56": [5.61, 10.54, 9.31], "O57": [8.08, 6.46, 7.06], "O58": [5.83, 0.27, 1.38], "O59": [9.23, 0.88, 9.25], "O60": [10.29, 5.06, 6.48], "O61": [0.83, 10.07, 7.77], "O62": [8.57, 6.69, 4.64], "O63": [2.51, 3.87, 0.84], "O64": [0.13, 5.12, 1.5], "O65": [9.0, 2.91, 7.6], "O66": [8.76, 10.03, 0.68], "O67": [7.3, 4.57, 8.74], "O68": [1.02, 1.2, 10.51], "O69": [7.99, 1.82, 0.42], "O70": [9.35, 3.62, 10.21], "O71": [10.23, 0.31, 3.19], "O72": [5.78, 4.56, 6.37], "O73": [2.15, 6.3, 10.61], "O74": [7.14, 7.6, 2.54], "O75": [0.38, 8.28, 10.57], "O76": [5.58, 1.7, 6.75], "O77": [7.02, 2.29, 3.01], "O78": [7.91, 10.47, 7.52], "O79": [7.94, 1.5, 5.73], "O80": [4.77, 8.89, 3.0], "O81": [2.9, 8.75, 6.54], "O82": [3.98, 2.82, 8.86], "O83": [4.47, 6.33, 1.99], "O84": [0.94, 2.09, 8.15], "O85": [2.09, 6.49, 2.61], "O86": [7.81, 9.14, 5.25], "O87": [3.59, 5.64, 4.64], "O88": [0.47, 9.8, 5.34], "O89": [3.74, 1.65, 11.16], "O90": [6.23, 7.64, 8.49], "O91": [0.09, 1.95, 5.62], "O92": [8.02, 4.15, 5.43], "O93": [2.73, 9.84, 9.73], "O94": [4.16, 5.06, 9.86], "O95": [9.83, 8.37, 2.75], "O96": [8.5, 8.55, 9.11], "O97": [3.12, 0.86, 7.83], "O98": [5.28, 9.72, 6.41], "O99": [4.96, 0.77, 4.01], "O100": [6.61, 2.11, 9.07], "O101": [3.21, 0.46, 2.07], "O102": [6.57, 5.88, 0.04], "O103": [3.09, 3.32, 6.12], "O104": [1.64, 2.03, 3.42], "O105": [3.3, 8.44, 0.77], "O106": [1.22, 4.37, 4.44], "O107": [2.6, 0.41, 5.05], "O108": [7.59, 10.04, 3.11], "O109": [8.67, 7.14, 0.4], "O110": [3.78, 7.56, 9.22], "O111": [6.33, 5.11, 3.8], "O112": [9.38, 3.67, 3.52], "N113": [2.69, 4.71, 3.33]}}, "gap_in_hse06_ev": 5.73, "gap_in_r2scan_ev": 4.53, "levels": [{"charges": "+1/0", "above_valence_edge_in_hse06_ev": 1.6, "below_conduction_edge_in_hse06_ev": 4.13, "above_valence_edge_in_r2scan_ev": 0.75}, {"charges": "0/−1", "above_valence_edge_in_hse06_ev": 2.39, "below_conduction_edge_in_hse06_ev": 3.34, "above_valence_edge_in_r2scan_ev": 1.61}, {"charges": "−1/−2", "above_valence_edge_in_hse06_ev": 3.76, "below_conduction_edge_in_hse06_ev": 1.97, "above_valence_edge_in_r2scan_ev": 2.65}, {"charges": "−2/−3", "above_valence_edge_in_hse06_ev": 2.67, "below_conduction_edge_in_hse06_ev": 3.06, "above_valence_edge_in_r2scan_ev": 1.94}, {"charges": "−1/−3", "above_valence_edge_in_hse06_ev": 3.21, "below_conduction_edge_in_hse06_ev": 2.52, "above_valence_edge_in_r2scan_ev": 2.29}], "vertical_levels": [{"from_charge": "+1", "to_charge": "0", "above_valence_edge_in_hse06_ev": 3.51, "below_conduction_edge_in_hse06_ev": 2.22}, {"from_charge": "0", "to_charge": "−1", "above_valence_edge_in_hse06_ev": 3.99, "below_conduction_edge_in_hse06_ev": 1.74}, {"from_charge": "−1", "to_charge": "0", "above_valence_edge_in_hse06_ev": 0.87, "below_conduction_edge_in_hse06_ev": 4.86}, {"from_charge": "−2", "to_charge": "−1", "above_valence_edge_in_hse06_ev": 0.25, "below_conduction_edge_in_hse06_ev": 5.48}, {"from_charge": "−2", "to_charge": "−3", "above_valence_edge_in_hse06_ev": 4.29, "below_conduction_edge_in_hse06_ev": 1.44}, {"from_charge": "−3", "to_charge": "−2", "above_valence_edge_in_hse06_ev": 1.19, "below_conduction_edge_in_hse06_ev": 4.54}], "u_by_charge_in_hse06_ev": {"0": 0.79, "−1": 1.37, "−2": -1.09}, "states_in_hse06": [{"charge": "+1", "unpaired_electrons": 2, "carriers": "on or beside the defect", "lowest_of_the_charges_tried_at_fermi_levels": "below 1.60 eV", "formation_energy_in_hse06_ev": 2.38, "formation_energy_in_r2scan_ev": 3.13, "correction_included_in_hse06_ev": 0.12, "bonds_of_the_added_N": "O at 1.22, Al at 2.07, Hf at 2.79 Å", "new_bonds_between_anions": ["O55–N113 at 1.22 Å"], "atoms_with_most_spin": [{"atom": "N113", "spin": 1.09}, {"atom": "O55", "spin": 0.65, "from_the_added_atom_angstrom": 1.2, "bonds": "N at 1.22, Hf at 2.27 Å"}], "other_minima": [{"uncorrected_energy_over_this_in_hse06_ev": 0.21, "unpaired_electrons": 0}], "unpaired_electrons_tried_in_either_method": [0, 2], "starts": {"HSE06": 2, "r²SCAN": 19}, "largest_force_ev_per_angstrom": 0.037, "relaxed_positions_of_atoms_that_moved_over_0.15_angstrom": {"Al1": [2.05, 2.57, 4.81], "Al5": [5.1, 6.29, 3.84], "Al16": [0.69, 8.38, 3.9], "Al20": [3.23, 7.93, 2.44], "Al24": [0.55, 0.51, 4.41], "Al26": [1.86, 5.72, 4.23], "Hf29": [7.76, 8.57, 7.16], "Hf30": [4.58, 6.7, 10.97], "Hf36": [8.21, 0.78, 2.25], "O43": [5.67, 7.01, 5.46], "O46": [2.19, 9.1, 3.32], "O52": [10.32, 2.58, 1.4], "O53": [0.86, 6.97, 5.07], "O55": [4.59, 3.6, 3.49], "O71": [9.78, 0.47, 3.22], "O80": [4.67, 8.9, 3.11], "O83": [4.48, 6.55, 2.18], "O88": [0.48, 9.58, 5.24], "O90": [6.26, 7.68, 8.26], "O91": [0.25, 1.91, 5.57], "O104": [1.48, 1.64, 3.37], "O106": [1.19, 4.13, 4.45], "O107": [2.6, 0.53, 5.15], "O108": [7.43, 9.94, 3.14], "O111": [6.5, 5.25, 3.78], "N113": [3.49, 3.1, 3.42]}}, {"charge": "0", "unpaired_electrons": 1, "carriers": "on or beside the defect", "lowest_of_the_charges_tried_at_fermi_levels": "above 1.60 eV and below 2.39 eV", "formation_energy_in_hse06_ev": 3.97, "formation_energy_in_r2scan_ev": 3.88, "bonds_of_the_added_N": "O at 1.33, Al at 1.95, Hf at 2.19, Hf at 2.62 Å", "new_bonds_between_anions": ["O55–N113 at 1.33 Å"], "atoms_with_most_spin": [{"atom": "N113", "spin": 0.7}, {"atom": "O55", "spin": 0.2, "from_the_added_atom_angstrom": 1.3, "bonds": "N at 1.33, Al at 1.80, Hf at 2.15 Å"}], "unpaired_electrons_tried_in_either_method": [1, 3], "starts": {"HSE06": 1, "r²SCAN": 28}, "largest_force_ev_per_angstrom": 0.022, "relaxed_positions_of_atoms_that_moved_over_0.15_angstrom": {"Al1": [2.17, 2.58, 4.72], "Al5": [4.83, 5.45, 3.42], "Al16": [0.71, 8.38, 3.9], "Al24": [0.47, 0.56, 4.41], "Al26": [1.83, 5.7, 4.24], "Hf36": [8.13, 0.79, 2.23], "O52": [10.32, 2.6, 1.4], "O53": [0.85, 6.95, 5.05], "O55": [4.57, 3.67, 3.27], "O66": [8.65, 9.95, 0.62], "O71": [9.72, 0.5, 3.21], "O88": [0.49, 9.59, 5.21], "O104": [1.42, 1.65, 3.37], "O106": [1.19, 4.1, 4.46], "O107": [2.62, 0.56, 5.11], "O108": [7.42, 9.95, 3.15], "O111": [6.49, 5.28, 3.81], "N113": [3.47, 2.93, 3.3]}}, {"charge": "−1", "unpaired_electrons": 0, "carriers": "on or beside the defect", "lowest_of_the_charges_tried_at_fermi_levels": "above 2.39 eV and below 3.21 eV", "formation_energy_in_hse06_ev": 6.36, "formation_energy_in_r2scan_ev": 5.49, "correction_included_in_hse06_ev": 0.11, "bonds_of_the_added_N": "O at 1.44, Al at 1.85, Hf at 2.10, Hf at 2.29 Å", "new_bonds_between_anions": ["O55–N113 at 1.43 Å"], "other_minima": [{"uncorrected_energy_over_this_in_hse06_ev": 0.23, "unpaired_electrons": 0}], "unpaired_electrons_tried_in_either_method": [0, 2], "starts": {"HSE06": 2, "r²SCAN": 34}, "largest_force_ev_per_angstrom": 0.016, "relaxed_positions_of_atoms_that_moved_over_0.15_angstrom": {"Al1": [2.32, 2.52, 4.63], "Al5": [4.79, 5.4, 3.35], "Al16": [0.73, 8.33, 3.9], "Al24": [0.35, 0.55, 4.42], "Al26": [1.83, 5.62, 4.19], "Hf32": [9.43, 1.07, 7.22], "Hf36": [8.04, 0.78, 2.22], "O52": [10.35, 2.64, 1.42], "O53": [0.83, 6.88, 4.99], "O55": [4.5, 3.71, 3.12], "O63": [2.46, 3.93, 0.71], "O64": [0.11, 5.26, 1.58], "O66": [8.62, 9.94, 0.61], "O71": [9.6, 0.52, 3.22], "O88": [0.5, 9.56, 5.18], "O91": [0.03, 1.81, 5.64], "O104": [1.38, 1.55, 3.41], "O106": [1.21, 4.03, 4.49], "O107": [2.69, 0.56, 5.14], "O108": [7.4, 9.91, 3.16], "O111": [6.46, 5.28, 3.82], "N113": [3.33, 2.89, 3.11]}}, {"charge": "−2", "unpaired_electrons": 1, "carriers": "on or beside the defect", "formation_energy_in_hse06_ev": 10.12, "formation_energy_in_r2scan_ev": 8.13, "correction_included_in_hse06_ev": 0.35, "bonds_of_the_added_N": "Al at 1.90, Al at 1.96, Hf at 2.21, Hf at 2.46 Å", "atoms_with_most_spin": [{"atom": "N113", "spin": 0.7}, {"atom": "O55", "spin": 0.16, "from_the_added_atom_angstrom": 2.2, "bonds": "Al at 1.88, Al at 1.91, Hf at 2.20 Å"}], "unpaired_electrons_tried_in_either_method": [1], "starts": {"HSE06": 1, "r²SCAN": 24}, "largest_force_ev_per_angstrom": 0.034, "relaxed_positions_of_atoms_that_moved_over_0.15_angstrom": {"Al2": [7.31, 3.77, 3.76], "Al5": [4.78, 4.99, 3.14], "Al11": [4.13, 3.43, 10.45], "Al12": [9.69, 3.84, 1.93], "Al14": [7.46, 6.16, 1.67], "Al18": [7.13, 5.87, 5.8], "Al25": [1.89, 5.39, 1.12], "Hf31": [1.98, 2.23, 1.41], "Hf38": [5.14, 2.03, 2.35], "O44": [8.23, 4.53, 1.3], "O52": [10.06, 2.14, 1.52], "O55": [5.45, 3.46, 4.0], "O63": [2.76, 3.96, 0.56], "O64": [0.72, 4.23, 1.64], "O68": [1.11, 1.33, 10.53], "O70": [9.49, 3.48, 10.11], "O72": [5.79, 4.68, 6.49], "O77": [7.2, 2.2, 2.87], "O85": [1.94, 6.49, 2.55], "O92": [7.88, 4.22, 5.47], "O94": [4.27, 5.11, 9.74], "O104": [1.47, 2.01, 3.45], "O109": [8.7, 7.0, 0.55], "O111": [6.6, 5.32, 3.09], "O112": [9.17, 3.8, 3.57], "N113": [3.55, 3.49, 2.83]}}, {"charge": "−3", "unpaired_electrons": 0, "lowest_of_the_charges_tried_at_fermi_levels": "above 3.21 eV", "formation_energy_in_hse06_ev": 12.79, "formation_energy_in_r2scan_ev": 10.07, "correction_included_in_hse06_ev": 0.97, "bonds_of_the_added_N": "Al at 1.85, Al at 1.98, Hf at 2.13, Hf at 2.24 Å", "unpaired_electrons_tried_in_either_method": [0], "starts": {"HSE06": 1, "r²SCAN": 17}, "largest_force_ev_per_angstrom": 0.039, "relaxed_positions_of_atoms_that_moved_over_0.15_angstrom": {"Al1": [2.46, 3.18, 4.25], "Al2": [7.32, 3.79, 3.78], "Al3": [4.13, 4.79, 6.02], "Al5": [4.73, 4.89, 3.11], "Al11": [4.11, 3.42, 10.41], "Al12": [9.69, 3.86, 1.94], "Al14": [7.45, 6.16, 1.67], "Al18": [7.13, 5.87, 5.81], "Al25": [1.93, 5.36, 1.08], "Hf31": [2.02, 2.31, 1.43], "Hf38": [5.11, 2.07, 2.46], "Hf39": [4.35, 10.33, 0.14], "O44": [8.24, 4.54, 1.29], "O51": [1.85, 4.45, 8.35], "O52": [10.02, 2.16, 1.54], "O55": [5.53, 3.47, 4.07], "O57": [8.15, 6.46, 7.2], "O62": [8.52, 6.78, 4.76], "O63": [2.62, 3.95, 0.28], "O64": [0.72, 4.26, 1.66], "O70": [9.49, 3.49, 10.1], "O71": [10.15, 0.2, 3.29], "O72": [5.79, 4.71, 6.52], "O77": [7.22, 2.21, 2.89], "O82": [4.08, 2.9, 8.69], "O83": [4.32, 6.28, 1.9], "O85": [1.94, 6.49, 2.52], "O87": [3.63, 5.59, 4.48], "O89": [3.74, 1.66, 11.01], "O92": [7.88, 4.23, 5.49], "O94": [4.3, 5.13, 9.73], "O104": [1.44, 1.99, 3.46], "O109": [8.69, 7.01, 0.55], "O111": [6.58, 5.31, 3.05], "O112": [9.17, 3.85, 3.58], "N113": [3.47, 3.42, 2.72]}}]}